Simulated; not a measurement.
{"formula": "CrP", "space_group": "P-6m2", "property": "electric field gradients and quadrupole couplings", "method": {"name": "r²SCAN", "program": "dft", "known_error": "In our tests on 74 crystals, 83 quadrupole couplings of various elements lay typically 10% from the measured ones, and within 25% four times in five, though small ones can be far off."}, "notes": ["The gradients are for atoms at rest. Vzz is the tensor's principal value of largest size. A coupling is the size of eQVzz/h, for the isotope's tabulated quadrupole moment Q (Stone, IAEA, INDC(NDS)-0833, 2021).", "The remaining notes are on the crystal's structure and ground state.", "r²SCAN puts the magnetic metals Cr, Fe and Co too low in energy beside many of their compounds, so one that has been made can seem unstable, most of all where that element is among its competing phases."], "caution": "Some of these results are doubtful; see the notes after them.", "values": {"sites": {"Cr": {"Vzz_1e21_V_per_m2": -0.19, "asymmetry": 0.0, "Vzz_axis": "along c", "isotope": "53Cr", "quadrupole_coupling_size_MHz": 0.672, "highest_NQR_line_MHz": 0.336}, "P": {"Vzz_1e21_V_per_m2": -0.48, "asymmetry": 0.0}}}, "structure": {"cell": {"a": 3.063, "c": 2.976}, "sites": [["Cr", "1a", 0, 0, 0], ["P", "1d", "1/3", "2/3", 0.5]], "relaxed_in": "r²SCAN", "starting_structure": "a calculated one from the Open Quantum Materials Database"}, "ground_state": {"method": "r²SCAN", "program": "dft", "energy_above_hull_meV_per_atom": 180, "magnetic_order": "none"}, "notes_on_the_results": {"notes": ["By Löwdin's projections, Cr's d orbitals hold 5.48 electrons, and dxy + dx²−y² − (dxz + dyz)/2 − dz² is +0.11, with z along the axis of Vzz. These counts move charge from anions to cations, so they compare only between sites with like neighbours, and to about 0.03 electron. A positive imbalance makes Vzz more positive, but uneven p orbitals, which aren't counted, often outweigh it.", "At P, a coarser mesh of k-points may change the gradient by up to a quarter, or by 0.04 × 10²¹ V/m² where it is small.", "The remaining notes are on the crystal's structure and ground state.", "The crystal lies 180 meV per atom above another structure of this formula, one from the Materials Project in space group Pnma."]}, "run_times": {"this_property": ["r²SCAN single point with electric field gradients, 2 runs (2 atoms): 17 s (27×27×27 k-mesh) and 34 s (47,952 k-points) on 4 vCPUs (Intel Xeon).", "r²SCAN single point (2 atoms, 22×22×22 k-mesh): 15 s on 4 vCPUs (Intel Xeon).", "Together these used 4.4 vCPU-minutes."]}}